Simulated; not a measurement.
{"what": "Modifying a surface, as before an etch: added H, on a rearranged form of bare β-Ga₂O₃(010)", "coverage": "4 H atoms in the cell, which is 2.9 per nm², or 2 for each (1×1) cell of the unreconstructed face", "series": "The coverage changes, through 4, 10, 14, 20 and 28 in the cell.", "method": "Plane-wave PAW DFT in our DFT code, with a smooth cutoff centred on 570 eV, a Γ-centred 2×2 mesh, a dipole correction, and Gaussian smearing of 0.02 eV, extrapolated to zero. Slabs and gases were relaxed in r²SCAN+rVV10. RPBE, rev-vdW-DF2 and HSE06 are single points on the r²SCAN+rVV10 structures and lattice, and of those only rev-vdW-DF2 has dispersion. The cell keeps the untreated lattice, so a modified layer can be strained. Energies have no zero-point, thermal or spin–orbit terms, and none is a barrier. Each slab's energy had a search for lower electronic states, spin-polarised ones included (a lighter one in HSE06). Each gas is the lowest of a few shapes, in each functional's own lowest spin, which needn't be the measured ground state.", "starting_surface": "Ga₄₈O₇₂, over 137.4 Å². The slab was cut from the bulk crystal, with 6 planes, of which the lowest 2 are held. Its back is bare and relaxed. All that, and any count in its name, describes the surface as it was first made. A further search with nothing added, on learned potentials and then in DFT, found a rearranged form, which is the start here. Its energy against the first, in eV a cell, is -1.19 in r²SCAN+rVV10, -2.11 in RPBE and -1.30 in rev-vdW-DF2. Back bonds broken: 10 Ga–O. New ones: 14 Ga–O. Atoms other than H, N, O, S and halogens that lie over 1.2 Å from the first places that they best match: 4 Ga (up to 4.7 Å). Its top, from which heights count, lies 1.4 Å above the first form's. A real surface needn't have this form.", "search": "Basin hopping with short anneals, on the learned potentials PET-MAD-XS and PET-MAD-S (1.6), which have no spin, tried 4,747 structures, with the added atoms on the surface, in its bonds and beneath it. The lowest from a search that began on the surface as it was first made was a start and a candidate too. The lowest structures at a neighbouring coverage (after a further search) were also tried here, first on a learned potential. The surface's own atoms could move, but none was added or lost. A structure didn't count if a molecule had come off (but for a hydride that hydrogen bonds hold), if two like added atoms had bonded, if one lay among the held atoms, or if it stood over 6 Å above the starting top. DFT calculated 17 of them and relaxed 3, with PET-MAD-S choosing the optimiser's steps. The lowest in this cell needn't be the real surface's form, nor one that it can reach.", "known_errors": "This surface's values haven't been checked against measurements. On elemental metals, r²SCAN+rVV10 overbound 14 measured adatoms by a mean 12% of their bonds (0.41 eV), and RPBE erred by 5%. Against nine measured enthalpies of reactions among main-group gases, the bare electronic energies were off by a mean 2% (0.16 eV) in r²SCAN+rVV10, 8% in RPBE, 5% in rev-vdW-DF2 and 2% in HSE06. Against four of tungsten's fluorides, which also lack spin–orbit coupling, r²SCAN+rVV10 overbound by a mean 7% (0.9 eV). Removal energies haven't been checked against measurements, and aren't etch rates. They can jump by several eV between coverages, with how well the hole heals. Of about 1,600 whose remaining atoms another calculation also reached, a fifth were over 10% lower with the rest in its lowest known form. RPBE's removal energies can be far below the others'. In one test each on Si, TiN and HfO₂, relaxing the slabs in RPBE at its own volume raised them by 1, 5 and 19% (up to 0.65 eV), which closed under a fifth of that difference. A second search, twice as hard and from another seed, ended over 0.05 eV a cell above or below the first in 3 of 78 plain overlayers, and in 33 of 76 rebuilt layers. Those 33 differed by a median 3% of the mean reaction energy (0.04 eV), and four by over 10%. On the same structures and one k-point, VASP differed from our DFT code by a mean 0.7% in both 173 reaction energies (0.01 eV) and 100 removal energies (0.03 eV). Lower structures can still have been missed. A rebuilt layer's shift of levels depends on the structure that its search ended in, which all the methods share. In 76 such layers a second search moved it by a mean 22% (0.24 eV) in r²SCAN+rVV10, and by up to 2 eV, with a change of sign. It moved 78 plain overlayers' shifts by a mean 4%, and seven of those by 0.05 to 0.5 eV.", "lowest_structure_in_r²SCAN+rVV10": "Back bonds broken in the cell: 16. Added atoms that lie beneath a neighbour, other than H on N, O or a halogen: 0. Atoms other than H, N, O, S and halogens that lie over 1.2 Å from the starting places that they best match: 4 Ga (up to 5.7 Å). New bonds among the surface's own atoms: 11 Ga–O. These changes count from the rearranged start. Of the back bonds of the surface as it was first made it breaks fewer (5), so some may only undo that rearrangement.", "reaction_energies_eV (negative is downhill)": [{"reaction": "1/2 H₂(g) → H(surface)", "mean_from_the_starting_surface": {"r²SCAN+rVV10": -0.7, "RPBE": -0.43, "rev-vdW-DF2": -0.63, "HSE06": -0.64}, "methods_on_its_sign": "they agree"}, {"reaction": "H(g) → H(surface)", "mean_from_the_starting_surface": {"r²SCAN+rVV10": -3.04, "RPBE": -2.72, "rev-vdW-DF2": -3.06, "HSE06": -2.9}, "methods_on_its_sign": "they agree"}], "taking_off_an_atom": {"about": "The energy to take one atom of the surface into the gas, alone or with ligands from within 5 Å. PET-MAD-S ranked up to 12 unlike atoms that have enough within that reach, mostly with only their own and the nearest others, and DFT relaxed what the easiest of those left behind. That had no further search, so each value is an upper bound on its reaction's energy in this cell. A lone atom was taken from a modified site. Bonds and moves are net changes, since a like atom can drop into the hole. Only these products were tried.", "from_this_surface": [{"leaves_as": "H₂O(g)", "its_unpaired_electrons_in_r²SCAN+rVV10": 0, "energy_eV": {"r²SCAN+rVV10": 2.69, "RPBE": 1.61, "rev-vdW-DF2": 2.23, "HSE06": 2.3}, "methods_on_the_sign": "they agree", "bonds_cut": {"Ga–O": 2, "Ga–H": 1}, "net_bonds_gained_by_the_rest": {"Ga–Ga": 1}, "its_ligands": "It had 1 of its 2 ligands, and took 1 from other atoms.", "atoms_tried": 12, "largest_move_of_the_rest_Å": 0.79}]}, "the_modified_layer": {"about": "All in r²SCAN+rVV10, as means over each group. For the surface's own atoms, two numbers are the values before and after the modification. Bonds are judged by distance. A back bond joins two of the starting surface's atoms, other than H and terminal groups, and counts as broken once it's 25% longer or another atom has gone into it. ICOHP (more negative for a stronger covalent bond, and not a bond energy) and the bond order ICOBI come from our DFT code's own, still provisional projection, and compare only between bonds of the same elements. Bader's charges are left out where their basins are in doubt. Löwdin's depend on the projection, and show only trends.", "added_atoms": [{"atoms": "2 H, bonded to 1 Ga", "height_over_those_Å": 1.2, "Bader_charge_e": -0.3, "Löwdin_charge_e": -0.08, "H–Ga": {"length_Å": 1.522, "ICOHP_eV": -6.34, "ICOBI": 0.88}}, {"atoms": "2 H, bonded to 1 O", "height_over_those_Å": 0.22, "Bader_charge_e": 0.62, "Löwdin_charge_e": 0.4, "H–O": {"length_Å": 1.002, "range_Å": [0.97, 1.03], "ICOHP_eV": -8.8, "ICOBI": 0.7}}], "lowest_and_highest_added_atom_over_the_starting_top_Å": [-1.2, -0.26], "mean_distance_to_the_nearest_like_added_atom_Å": {"H": 2.68}, "the_surface's_atoms": [{"atoms": "2 Ga, bonded to 1 H of the added atoms", "rise_Å": -0.02, "Bader_charge_e": [1.95, 1.65], "change_of_Löwdin_charge_e": -0.21, "back_bonds_an_atom": {"before": 5.0, "kept": 3.0, "broken": 2.0}, "kept_back_bonds": {"to": "O", "length_Å": [2.003, 1.904], "ICOHP_eV": [-4.03, -5.17], "ICOBI": [0.424, 0.571]}}, {"atoms": "2 O, bonded to 1 H of the added atoms", "rise_Å": 0.56, "Bader_charge_e": [-1.3, -1.27], "change_of_Löwdin_charge_e": 0.06, "back_bonds_an_atom": {"before": 3.0, "kept": 1.5, "broken": 1.5, "new": {"Ga": 0.5}}, "kept_back_bonds": {"to": "Ga", "length_Å": [1.889, 1.899], "ICOHP_eV": [-5.81, -5.4], "ICOBI": [0.628, 0.568]}}], "broken_back_bonds_in_the_cell": 16}, "levels_eV": {"about": "The edges are the highest filled and lowest empty levels on the mesh, from the vacuum over the top face. The whole slab's are often states of its untreated back, so the upper half's take only levels with a third or more of their weight above about the starting slab's middle, and can jump by 1 eV or more as a level crosses that share. They are a thin slab's, which may be surface states, and aren't the bulk's ionisation energy or electron affinity.", "edges": {"r²SCAN+rVV10": {"before": {"whole_slab": [-7.34, -5.38], "upper_half": [-7.34, -4.66]}, "after": {"whole_slab": [-6.59, -4.53], "upper_half": [-7.06, -3.63]}}, "HSE06": {"before": {"whole_slab": [-8.12, -5.04], "upper_half": [-8.12, -4.31]}, "after": {"whole_slab": [-7.4, -4.16], "upper_half": [-7.84, -3.4]}}}, "rise_of_the_vacuum_level_over_the_held_atoms'_potential": {"r²SCAN+rVV10": -0.88, "RPBE": -0.83, "rev-vdW-DF2": -0.85, "HSE06": -0.9}}, "other_structures": {"others_that_r²SCAN+rVV10_relaxed_to_within_0.01_to_0.2_eV_a_cell": 0, "some_with_other_sites_or_bonds (which needn't be the next lowest)": [{"r²SCAN+rVV10_energy_above_this_one_eV_a_cell": 0.68, "added_atoms": "3 H bonded to 1 O; 1 H bonded to 1 Ga. Broken bonds of the surface's own: 1."}]}, "structure": {"about": "Relaxed in r²SCAN+rVV10, in Cartesian Å, and without its 80 deepest atoms.", "cell": [[11.595, 0.0, 0.0], [-2.913, 11.854, 0.0], [0.0, 0.0, 27.0]], "added": ["H 0.16 10.71 10.89", "H 5.62 8.58 10.87", "H -0.13 8.63 10.79", "H 7.01 5.78 9.95"], "others": ["O 5.48 11.40 10.69", "O -0.21 11.58 10.65", "O -0.23 1.07 10.31", "Ga -2.05 11.51 9.96", "Ga 3.86 11.46 9.94", "Ga 9.61 0.65 9.92", "O 2.46 10.30 9.87", "O 5.77 1.32 9.85", "O 3.03 5.76 9.81", "O 0.04 5.83 9.79", "O 8.50 5.71 9.79", "O 8.71 9.94 9.76", "O 6.00 5.88 9.76", "Ga 3.99 0.80 9.68", "Ga -0.06 7.62 9.65", "O 8.51 2.17 9.64", "Ga 5.71 7.75 9.61", "O 2.73 2.20 9.61", "Ga 2.92 4.04 9.38", "Ga 8.74 3.96 9.35", "Ga 2.88 6.90 8.40", "Ga 8.70 6.90 8.37", "O 1.39 8.06 8.37", "O 7.17 8.06 8.35", "Ga 6.98 1.87 8.31", "Ga -0.04 4.95 8.26", "Ga 7.70 9.95 8.25", "Ga 5.74 4.90 8.20", "O 4.49 7.83 8.20", "O -1.31 7.80 8.20", "Ga 1.79 9.97 8.19", "O 1.42 0.07 8.18", "O 7.07 11.75 8.17", "O 7.22 3.79 8.16", "O 7.24 0.00 8.12", "O 1.47 3.85 8.12", "Ga 1.43 1.92 8.08", "O 1.18 11.81 8.03", "O 10.03 3.95 8.02", "O 4.22 3.92 8.02"]}, "run_times": ["r²SCAN+rVV10 relaxation of the starting surface in our DFT code, with other functionals' single points, 2 runs (120 atoms): 892 to 924 s each on 16 vCPUs (AMD EPYC, Intel Xeon 6975P-C).", "r²SCAN+rVV10 relaxations of a gas in our DFT code, with other functionals' single points, 3 runs (1 to 3 atoms): 29 to 800 s each on 8 vCPUs (AMD EPYC).", "relaxations with the treatment undone, on the learned potential PET-MAD-S (1.6): 29 s on 16 vCPUs (AMD EPYC).", "HSE06 single points in our DFT code, from r²SCAN+rVV10's states, 2 runs (120 to 124 atoms): 2,570 to 3,029 s each on 32 vCPUs (AMD EPYC 9755, Intel Xeon).", "basin hopping on the learned potentials PET-MAD-XS and PET-MAD-S (1.6), 3 runs (124 atoms): 1,381 to 1,530 s each on 16 vCPUs (AMD EPYC, Intel Xeon).", "r²SCAN+rVV10 relaxations of a coverage's candidates in our DFT code, with other functionals' single points (124 atoms): 3,078 s on 16 vCPUs (AMD EPYC).", "relaxations with a learned potential, and not DFT (124 atoms): 4 s on one shared H100.", "r²SCAN+rVV10 relaxations of the surfaces that products leave behind, in our DFT code, with other functionals' single points (121 atoms): 2,548 s on 16 vCPUs (AMD EPYC 9755)."]}